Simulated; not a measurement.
{"formula": "Cs3K3GeI8", "space_group": "R-3m", "property": "electric field gradients and quadrupole couplings", "method": {"name": "r²SCAN+rVV10", "program": "dft", "known_error": "In our tests on 74 crystals, 83 quadrupole couplings of various elements lay typically 10% from the measured ones, and within 25% four times in five, though small ones can be far off."}, "notes": ["The gradients are for atoms at rest. Vzz is the tensor's principal value of largest size. A coupling is the size of eQVzz/h, for the isotope's tabulated quadrupole moment Q (Stone, IAEA, INDC(NDS)-0833, 2021). A site's number counts its element's sites in the structure's order.", "Spin–orbit coupling is left out, which can move the gradients at and beside I. In our tests it moved some heavy elements' by next to nothing, and Bi's in Bi₂Se₃ by over half.", "The remaining notes are on the crystal's structure and ground state.", "The gap of a halide in r²SCAN+rVV10 is typically 25 to 35% too narrow, by our tests.", "With spin–orbit coupling a gap in r²SCAN+rVV10 is usually too narrow, so it needn't be nearer the real one than the gap without."], "structure": {"cell": {"a": 9.959, "c": 26.353}, "sites": [["Cs", "9d", 0.5, 0, 0.5], ["K", "9e", 0.5, 0, 0], ["Ge", "3a", 0, 0, 0], ["I", "6c", 0, 0, 0.2592], ["I", "18h", 0.1461, 0.8539, 0.0658]], "relaxed_in": "r²SCAN+rVV10", "starting_structure": "a calculated one from the Alexandria database"}, "values": {"sites": {"Cs": {"Vzz_1e21_V_per_m2": -6.16, "asymmetry": 0.48, "isotope": "133Cs", "quadrupole_coupling_size_MHz": 0.511, "highest_NQR_line_MHz": 0.107}, "K": {"Vzz_1e21_V_per_m2": 0.89, "asymmetry": 0.39, "isotope": "39K", "quadrupole_coupling_size_MHz": 1.3, "highest_NQR_line_MHz": 0.667}, "Ge": {"Vzz_1e21_V_per_m2": 0.158, "asymmetry": 0.0, "isotope": "73Ge", "quadrupole_coupling_size_MHz": 0.75, "highest_NQR_line_MHz": 0.125}, "I1": {"Vzz_1e21_V_per_m2": 1.9, "asymmetry": 0.0, "Vzz_axis": "along c", "isotope": "127I", "quadrupole_coupling_size_MHz": 31.6, "highest_NQR_line_MHz": 9.47}, "I2": {"Vzz_1e21_V_per_m2": 22.3, "asymmetry": 0.08, "Vzz_axis": "towards a neighbouring Ge", "isotope": "127I", "quadrupole_coupling_size_MHz": 371, "highest_NQR_line_MHz": 111}}}, "ground_state": {"method": "r²SCAN+rVV10", "program": "dft", "energy_above_hull_meV_per_atom": 53, "magnetic_order": "none"}, "notes_on_the_results": {"notes": ["By Löwdin's projections, I1's p orbital along the axis of Vzz holds 1.84 electrons, and the two across it 1.86 each on average; I2's p orbital along the axis of Vzz holds 1.70 electrons, and the two across it 1.87 each on average. These counts move charge from anions to cations, so they compare only between sites with like neighbours, and to about 0.03 electron. In our tests an imbalance of under 0.2 electron followed the gradient poorly."]}, "run_times": {"this_property": ["r²SCAN+rVV10 single point with electric field gradients (15 atoms, 4×4×4 k-mesh): 73 s on 4 vCPUs (Intel Xeon).", "r²SCAN+rVV10 single point (15 atoms, 4×4×4 k-mesh): 88 s on 4 vCPUs (Intel Xeon).", "Together these used 11 vCPU-minutes."]}}